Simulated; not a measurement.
{"formula": "Ra4PbTe5", "space_group": "I4/mmm", "property": "orbital make-up of the electronic states", "method": {"name": "r²SCAN+rVV10, with Löwdin's projections of the states", "program": "our DFT code", "known_error": "In our tests on 61 crystals, our DFT code and VASP agreed within 0.05 eV on a centre and 1 point on a share nine times in ten, but another choice of orbitals often changes a share by 10 to 60% of itself, and typically moves a centre by 0.1 eV, or by 0.3 for an early metal's d and 0.7 for a metal's p."}, "notes": ["Our DFT code projects the states on free atoms' orbitals, made orthogonal by Löwdin's method, and our own script averages over energy, so counts and shares are approximate.", "A shell's centre is the mean energy of the middle 80% of its filled states, over all its element's atoms, and its marks are the means around their 10% and 90% points. Its count includes its share of the bonds, so a formally empty shell has one too.", "Energies are from the valence-band top, and states are counted down to −17 eV. A shell may have gaps between its marks, so its centre is a mean and needn't be a level. Weight in a distant band can pull a mark far out, and the centre too.", "The shares of the highest filled and the lowest empty state are means over any states that are degenerate with them. Those within 0.3 eV can differ, since a flatter band nearby can outweigh that state.", "The rest of the states lies in shells that aren't named, such as most elements' outer s, or in no orbital, as between the atoms. Most metals' empty p shells aren't projected on, so their neighbours' counts and shares take in part of that weight.", "The empty d shell of Ra is projected on for the shares, and not for the counts.", "The d shell of Ra is wide enough to take in part of the neighbours' states, so its weight in the filled states can be too high.", "These states are calculated without spin–orbit coupling, which would split Pb 6p and Te 5p.", "The remaining notes are on the crystal's structure and ground state.", "Nearly all the compounds of Ra from which the hull is built are copies of like elements' compounds, so a missing competing phase is likelier than usual.", "Without spin–orbit coupling, the gap in r²SCAN+rVV10 of a compound of Pb, Bi or Po can be far wider than the real one, as it is in PbTe and Bi₂Te₃.", "With spin–orbit coupling a gap in r²SCAN+rVV10 is usually too narrow, so it needn't be nearer the real one than the gap without."], "values": {"filled_shells": {"Pb 6s": {"electrons_per_atom": 2.0, "centre_eV": -7.32, "lower_mark_eV": -8.8, "upper_mark_eV": -4.2}, "Pb 6p": {"electrons_per_atom": 1.7, "centre_eV": null, "lower_mark_eV": null, "upper_mark_eV": -0.8}, "Te 5s": {"electrons_per_atom": 1.9, "centre_eV": -9.32, "lower_mark_eV": -11.2, "upper_mark_eV": -8.6}, "Te 5p": {"electrons_per_atom": 5.3, "centre_eV": -0.86, "lower_mark_eV": -1.8, "upper_mark_eV": -0.3}}, "shares_within_0.3_eV_of_the_valence_band_top_percent": {"Te 5p": 86, "Ra 6d": 7, "Pb 6s": 3, "Pb 6p": 1, "the rest": 3}, "shares_within_0.3_eV_of_the_conduction_band_bottom_percent": {"Pb 6p": 81, "Te 5s": 8, "Te 5p": 7, "Ra 6d": 1, "the rest": 3}, "shares_of_the_highest_filled_state_percent": {"Te 5p": 96, "the rest": 3}, "shares_of_the_lowest_empty_state_percent": {"Pb 6p": 83, "Te 5s": 10, "Te 5p": 3, "Ra 6d": 1, "the rest": 3}}, "structure": {"cell": {"a": 5.021, "c": 35.377}, "sites": [["Ra", "4e", 0, 0, 0.1983], ["Ra", "4e", 0, 0, 0.4027], ["Pb", "2a", 0, 0, 0], ["Te", "2b", 0, 0, 0.5], ["Te", "4e", 0, 0, 0.0947], ["Te", "4e", 0, 0, 0.3002]], "relaxed_in": "r²SCAN+rVV10", "starting_structure": "a guess, made by putting other elements into another crystal's structure, with its cell estimated from like compounds, by learned potentials and a fit to DFT's volumes"}, "ground_state": {"method": "r²SCAN+rVV10", "program": "our DFT code", "energy_above_hull_meV_per_atom": 45, "magnetic_order": "none"}, "notes_on_the_results": {"notes": ["Part of Pb 6p lies far down, among the s bands, which pull its lower mark down to −7.0 eV, and can pull its centre too, which comes out at −1.86 eV, so neither is given as a value."]}, "run_times": {"this_property": ["Our DFT code, r²SCAN+rVV10 single point with density of states, 2 runs (10 atoms, 5×5×5 k-mesh, 11×11×11 k-mesh for the density of states): 89 s each on 16 vCPUs (Intel Xeon).", "Of these, the runs added for the analysis of the shells (methods run: r²SCAN+rVV10) used 24 vCPU-minutes.", "Of these, the runs added for the analysis of the band edges (methods run: r²SCAN+rVV10) used 24 vCPU-minutes.", "A calculation may also rest on runs that weren't added for it."]}}